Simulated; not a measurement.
{"step": "cyclo[C(CCH2)CCHCHCH]* → cyclo[C(C)CCHCHCH]* + CH2*", "face": "NiSi(111)", "about": "Part of a network of reactions for the thermal atomic layer deposition of NiSi on itself. The slab was cut from the crystal at rev-vdW-DF2's lattice (a = 5.156, b = 3.364, c = 5.600 Å), and is 8.2 Å thick, with its lowest 57% of atoms held and Ni and Si outermost. In rev-vdW-DF2 it had the lowest surface energy, by only 1 to 3%, of 39 endings of 9 low-index faces that aren't polar, each in its smallest cell, at chemical potentials midway between those of the film's equilibria with its two neighbouring solids. In rev-vdW-DF2's tests of this slab with Cl, CO and an adatom, a finer k-mesh than the energies' moved an energy of adsorption by up to 0.01 eV (0.8%), a wider cell (where the site was the same) by 0.009 eV (0.7%), and more held layers by 0.03 eV (2.3%), where the percentages are of those energies' mean size.", "method": "Plane-wave PAW DFT in our DFT code. rev-vdW-DF2 made the structures and vibrations, from starts that learned potentials proposed, and r²SCAN+rVV10, optB88-vdW and RPBE are single points on those structures. optB88-vdW is close kin to rev-vdW-DF2, so their agreement shows little, and RPBE has no dispersion, so it binds large fragments too weakly. A star marks what is adsorbed. Each fragment is alone in its cell on a clean face, where a film that grows is crowded and rough. Energies are electronic, with no zero-point energy unless they say so. The slab is Ni42Si48, with its lowest 51 atoms held, in a cell of 1.16 nm² by 25 Å, with a dipole correction. Its k-mesh is 2×2 shifted for structures and 3×3 shifted for energies, which are extrapolated from a Gaussian smearing of 0.2 eV. Each energy had a search for lower electronic states. rev-vdW-DF2's also tested for a magnet, and the other methods have spin only where it found one. Wavenumbers are with the slab held still, so by the reduced mass the stretch of a bond to one of its atoms is too low, by up to about half where that atom is much the lighter. Reactants and products are each at their lowest found, and apart, from runs that aren't among those timed here. Atoms count as bonded within 1.22 times the sum of their covalent radii plus 0.1 Å, and hollows of different stacking aren't told apart.", "search": "The learned potential PET-MAD began 18 scans and 40 guesses with the bonds half made, and refined the lowest, which it also tried at 24 other places. Another learned potential climbed from 32 copies of the lowest tops. DFT tried 4 of the lowest paths, and a lower one may exist. Moves between sites and conformers are taken to be faster than the step. One calculator jumped between all these structures, which is the likely cause of any warning on its trajectory's energy.", "known_errors": ["Against 15 barriers of small molecules on Ru, Rh, Ir and NiAl, derived from measurements (three are those of functionals that match molecular beams, one of them RPBE), the mean absolute error was 0.41 eV (46% of the mean size) in rev-vdW-DF2, 0.50 (55%) in r²SCAN+rVV10, 0.35 (39%) in optB88-vdW and 0.16 (18%) in RPBE. On average rev-vdW-DF2 put the 7 from the gas 0.56 eV (77%) too low, the 5 splittings on the surface 0.29 eV (31%) too low and the 3 recombinations 0.28 eV (22%) too high. In rev-vdW-DF2, 29 differences between them of over 0.2 eV (0.87 on average) were 58% off, and 86% had the right sign. So rev-vdW-DF2 missed our pass mark (0.2 eV and 25%, with differences under 50% off and 85% right in sign). RPBE met it. Trends between faces are barely tested. No measured case had a halogen, a precursor or a large ligand, or was on Mo or a silicide.", "A random 162 steps were searched again on PET-MAD alone, about three times as hard and from another seed. In rev-vdW-DF2 its top was over 0.1 eV lower (about 14% of a typical barrier) in 24, and that much higher in 11. Only 10 of the lower ones were converged saddles that lead to the products, and those were at most 0.5 eV lower.", "As a test of the program alone, VASP made r²SCAN+rVV10 single points on the same structures for 1099 steps of smaller fragments without spin. Its barriers differed from our DFT code's by a mean 0.004 eV (0.6% of their mean size), and by at most 0.03."], "outcome": "The top is a saddle that was converged on DFT's forces, with a negative curvature along its mode. DFT relaxations from its two sides gave the structures before and after it. Those could stop at 0.05 eV/Å, so either may be a shelf and no true minimum.", "top_above_the_reactants_eV": {"rev-vdW-DF2": 1.54, "r²SCAN+rVV10": 1.62, "optB88-vdW": 1.48, "RPBE": 1.25, "range": "0.37 eV, 25% of their mean size (0.14 eV without RPBE)"}, "reaction_energy_eV": {"rev-vdW-DF2": 0.05, "r²SCAN+rVV10": -0.21, "optB88-vdW": 0.1, "RPBE": 0.12, "range": "0.33 eV, 275% of their mean size (0.31 eV without RPBE)", "signs": "differ"}, "rates": {"about": "By transition-state theory, at kT/h over the highest in free energy of the top and the two sides, with no tunnelling, diffusion or count of equivalent paths. Where two fragments meet, a constant is per site, and is to be multiplied by both coverages. The adsorbate's atoms vibrate harmonically on a rigid slab, with imaginary modes and those under 50 cm⁻¹ raised to that, which understates the entropy of what is loosely bound.", "°C": [200, 300, 400], "forward": {"rev-vdW-DF2_zero_point_change_to_the_top_eV": -0.06, "rev-vdW-DF2_prefactor_over_the_top_at_300_°C_per_s": "3.5e+13", "log10_rate_constant_per_s": {"rev-vdW-DF2": [-2.3, 0.5, 2.5], "r²SCAN+rVV10": [-3.1, -0.2, 2.0], "optB88-vdW": [-1.7, 1.0, 3.0], "RPBE": [0.8, 3.1, 4.7], "range": [3.9, 3.3, 2.7], "range_without_RPBE": [1.4, 1.2, 1.0]}}, "backward": {"rev-vdW-DF2_zero_point_change_to_the_top_eV": -0.04, "rev-vdW-DF2_prefactor_over_the_top_at_300_°C_per_s": "6.0e+13", "log10_rate_constant_per_s": {"rev-vdW-DF2": [-1.8, 1.0, 2.9], "r²SCAN+rVV10": [-5.3, -1.9, 0.5], "optB88-vdW": [-0.7, 1.9, 3.7], "RPBE": [2.1, 4.2, 5.7], "range": [7.4, 6.1, 5.2], "range_without_RPBE": [4.6, 3.8, 3.2]}}}, "in_rev-vdW-DF2": {"apart": {"cyclo[C(CCH2)CCHCHCH]*": "C to 1 Si (×3); C to 2 Si; C to 1 Ni and 1 Si", "CH2*": "C to 2 Si", "cyclo[C(C)CCHCHCH]*": "C to 1 Ni and 2 Si; C to 1 Ni; C to 1 Ni and 1 Si; C to 1 Si"}, "along_the_path": {"before": {"eV_against_the_top_on_the_structures_mesh": -0.86, "parting_C1–C4_Å": 1.53, "bonded": "C to 1 Si; C to 1 Ni and 1 Si (×2)"}, "top": {"eV_against_the_top_on_the_structures_mesh": 0.0, "parting_C1–C4_Å": 2.11, "bonded": "C to 1 Ni and 1 Si; C to 2 Ni and 1 Si; C to 1 Ni; C to 1 Si"}, "after": {"eV_against_the_top_on_the_structures_mesh": -0.11, "parting_C1–C4_Å": 2.6, "bonded": "C to 1 Ni and 1 Si; C to 2 Ni and 1 Si; C to 1 Ni; C to 1 Si"}}, "at_the_top": {"bonds_to_the_slab_Å": {"C1–Si(s)": [1.9], "C1–Ni(s)": [2.1], "C4–Si(s)": [1.83], "C4–Ni(s)": [1.92, 2.15], "C5–Ni(s)": [2.35], "C6–Si(s)": [1.85]}, "own_bonds_Å": {"C4–C5": 1.41, "C5–C6": 1.51, "C6–C7": 1.39, "C7–C9": 1.43, "C5–C11": 1.44, "C9–C11": 1.38}, "bader_charge_e": -2.44, "bader_charges_e": {"C1": -0.8, "C4": -0.94, "C5": -0.05, "C6": -0.75, "C7": -0.04, "C9": -0.03, "C11": -0.04}, "work_function_eV": {"clean": 4.92, "with_it": 4.55}, "d_band_centre_of_the_bonded_atoms_when_clean_eV": -1.96, "largest_move_of_a_slab_atom_Å": 0.43, "wavenumbers_cm-1": "213i 52 129 167 237 266 314 336 387 555 572 612 640 664 726 780 795 804 857 887 914 948 1037 1058 1114 1197 1322 1332 1338 1400 1473 2980 3064 3106 3117 3131", "structure_Å": "C1 0.00 0.00 1.50; H2 -1.00 -0.04 1.95; H3 0.78 0.01 2.27; C4 -0.53 -1.96 0.91; C5 -0.36 -3.07 1.78; C6 -1.18 -4.33 1.76; C7 -0.73 -5.09 2.83; H8 -1.03 -6.12 3.04; C9 0.29 -4.37 3.54; H10 0.78 -4.72 4.44; C11 0.55 -3.18 2.89; H12 1.23 -2.40 3.21; Ni(s) 0.76 -1.03 -0.16; Si(s) 0.10 1.19 0.03; Ni(s) 0.11 -3.45 -0.50; Si(s) -1.90 -1.60 -0.26; Si(s) -1.59 -4.97 0.07"}}, "doubts": ["Some of these results are doubtful; see the notes after them."], "notes_on_the_results": {"doubts": ["cyclo[C(C)CCHCHCH]* moves an atom of the slab by 1.61 Å, so it doesn't simply lie on the face as that was cut."]}, "run_times": ["a search for a fragment's poses with the learned potential PET-MAD (102 atoms): 1,077 s on 16 vCPUs (AMD EPYC).", "a search for a step's saddles with the learned potential PET-MAD (102 atoms): 2,010 s on 16 vCPUs (AMD EPYC).", "rev-vdW-DF2 search for a saddle and its ends in our DFT code, with the learned potential PET-MAD choosing the steps, 2 runs (102 atoms): 582 to 987 s each on 16 vCPUs (AMD EPYC).", "rev-vdW-DF2 relaxation of a slab in our DFT code (90 atoms): 40 s on 16 vCPUs (AMD EPYC).", "rev-vdW-DF2 single point on a slab in our DFT code, with a search for lower electronic states, 3 runs (90 to 102 atoms): 27 to 446 s each on 16 vCPUs (AMD EPYC).", "r²SCAN+rVV10 single point on a slab in our DFT code, with a search for lower electronic states, 2 runs (90 to 102 atoms): 126 to 265 s each on 16 vCPUs (AMD EPYC).", "optB88-vdW single point on a slab in our DFT code, with a search for lower electronic states, 2 runs (90 to 102 atoms): 44 to 86 s each on 16 vCPUs (AMD EPYC).", "RPBE single point on a slab in our DFT code, with a search for lower electronic states, 2 runs (90 to 102 atoms): 29 to 51 s each on 16 vCPUs (AMD EPYC).", "searches for saddles and their ends with a learned potential, and not DFT (102 atoms): 36 s on one shared H100.", "rev-vdW-DF2 force constants of an adsorbate by finite differences in our DFT code, 2 runs (102 atoms): 642 to 849 s each on 16 vCPUs (AMD EPYC)."]}